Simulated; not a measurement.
{"material": "amorphous SiO₂/largely crystalline HfO₂ with an oxide layer of W", "family": "dipole layers between amorphous silica and largely crystalline hafnia", "design": {"dopant": "W", "codopant": null, "share": 50}, "added_cations_1e14_per_cm2": {"W": 7.26}, "method": "Learned potentials made this structure. NEP89 quenched the two films, and PET-MAD relaxed them, and then, with every mass set to 25 u, melted the middle of the stack at 5000 K, held it at 3200 K for 4.5 ps, cooled it to 1400 K in 9 ps and then to 100 K, and relaxed it. r²SCAN at 500 eV (PAW, Γ point, dipole correction) then relaxed it for up to 12 steps, towards 0.12 eV/Å. Atoms tagged 0 stayed where the potentials put them, and those tagged 2 moved as one body. The undoped stacks' and crystalline oxides' values were calculated beforehand in the DFT code, with the same PAW files. A threshold shift is the vacuum step of a blank, which is the same stack with a layer of HfO₂, less this stack's.", "check_against_measurements": "This method missed its check: for six elements, differences between mean shifts were 0.32 V off, where 0.25 was allowed and predicting no change gives 0.44. That supports a large change's direction, and not its size. The other quantities are unchecked. No measured shift was compared for W.", "limits": "There is no silicon channel, gate metal or fixed charge, and the layer was put at the interface by hand. The potentials have no explicit long-range electrostatics. PET-MAD's energies favour large dipoles more than r²SCAN's do, so it probably exaggerates differences between layers. The slab's free faces can set its gap. The melt's height is fixed by an assumed volume for each oxide, which the added thickness mostly repeats.", "note": "This is one small glass. Its step scatters from glass to glass by 0.6 to 1.2 V, depending on the layer, so only the mean of many is a prediction. A state's shares are as the DFT code divides it among the atoms, and another division would give other shares.", "zero_of_the_shifts": "The blank only adds HfO₂ to HfO₂, which should shift nothing, yet its vacuum step lies 0.26 ± 0.05 V from that of the stack with no layer, for an unknown cause. So the zero of these shifts is unsure by about that much, and those from the blank were mostly more negative than the measured ones. This layer's mean shift is negative from the blank and positive from the stack with no layer, so the calculation doesn't show which way it moves a threshold.", "threshold_shift_of_all_cells_V": {"mean": -0.239, "standard_error": 0.08, "cells": 127, "mean_from_the_stack_with_no_layer": 0.022}, "r2SCAN": {"vacuum_step_hafnia_less_silica_eV": -1.385, "slab_gap_eV": 2.769, "highest_filled_state_shares": {"Si": 0.0, "O": 0.95, "Hf": 0.05, "W": 0.01}, "lowest_empty_state_shares": {"Si": 0.0, "O": 0.4, "Hf": 0.05, "W": 0.55}, "threshold_shift_V": -0.698, "largest_force_left_eV_per_angstrom": 0.118, "dopants": {"W": {"effective_coordination_number": 4.35, "oxygen_bond_angstrom": 1.823, "share_of_its_oxygens_on_Si": 0.09, "share_of_its_oxygens_on_Hf": 0.56}}, "Si_O_Si_bridges": 46, "oxygens_on_one_Si": 4, "O_O_bonds": 0}, "structure_from_the_learned_potentials": {"cell_angstrom": [10.5, 10.5, 31.0], "elements": "Si Si Si O O Si O Si O O O O O Si O Si O Si O O O Si O O Si O O O O O Si Si Si O Si Si O Si O O O O Si O Si O O O O O Si Si O O O Si Si O O O Si O O Si O O O O O O O O Hf O O O Hf O O O O O O O O O O O Hf Hf O O O O Hf O Hf Hf Hf Hf Hf O O O O Hf O Hf O Hf Hf O O O O Hf O O Hf O Hf Hf Hf O O Hf Hf O Hf Hf O O O O Hf O O O O O O O O O O O O O O O O O O W O O O O W O O O W O O O W W O O W O W O O W", "tags": "10000010011110101010001000001111110011000001101000111111111011110110100012221221221222211111122111212121121212221121112221122111221221211122122111111111111111111111111111111111", "positions_angstrom": [[4.242, 6.032, 11.966], [4.351, 6.326, 8.941], [2.448, 8.462, 8.093], [2.838, 4.144, 6.253], [7.627, 9.33, 5.395], [5.653, 1.527, 7.842], [5.154, 0.78, 9.172], [7.677, 0.293, 6.089], [6.146, 0.677, 6.523], [0.599, 4.363, 12.659], [3.817, 6.483, 15.851], [3.797, 6.282, 10.439], [4.056, 7.505, 12.696], [7.079, 5.138, 6.195], [8.291, 10.063, 11.852], [1.261, 4.443, 6.502], [1.956, 3.999, 10.462], [0.442, 7.311, 6.443], [4.381, 9.224, 10.694], [1.574, 8.473, 6.709], [0.241, 3.421, 5.701], [9.214, 2.897, 6.018], [8.488, 5.18, 12.276], [8.537, 1.519, 5.358], [8.112, 7.9, 6.025], [5.745, 7.101, 8.783], [7.882, 7.853, 7.646], [10.353, 6.924, 7.894], [9.865, 3.802, 10.432], [0.468, 0.147, 11.535], [0.11, 7.552, 9.414], [9.546, 10.22, 10.785], [7.377, 6.192, 11.69], [0.347, 6.143, 10.184], [7.291, 6.694, 8.635], [4.309, 4.074, 6.931], [5.685, 9.605, 12.803], [7.249, 9.178, 12.729], [3.362, 9.729, 8.441], [4.557, 2.524, 7.243], [8.149, 4.062, 5.633], [8.451, 0.153, 7.507], [8.473, 1.536, 8.375], [9.644, 8.706, 10.09], [3.927, 10.43, 9.73], [7.405, 5.312, 7.787], [1.485, 8.391, 9.38], [3.285, 7.091, 8.007], [7.002, 2.208, 8.445], [9.685, 7.836, 5.591], [4.208, 9.09, 12.299], [9.612, 4.026, 12.051], [7.829, 6.449, 10.128], [3.294, 4.812, 12.552], [9.742, 0.773, 14.597], [9.171, 2.324, 14.435], [2.009, 0.689, 11.819], [9.115, 0.938, 9.778], [9.032, 2.711, 12.859], [4.376, 4.826, 8.366], [2.042, 3.829, 12.082], [5.847, 5.648, 11.912], [2.065, 2.21, 12.45], [0.64, 4.589, 9.708], [0.984, 4.418, 8.122], [2.791, 0.845, 10.404], [2.93, 10.08, 12.672], [9.368, 2.627, 7.615], [9.386, 9.403, 16.491], [7.318, 6.586, 5.46], [1.026, 5.926, 5.865], [5.529, 4.662, 6.005], [6.425, 10.115, 21.422], [3.855, 6.392, 23.819], [6.342, 1.146, 25.578], [3.855, 9.892, 23.821], [1.0, 2.962, 21.415], [6.384, 6.392, 23.621], [1.137, 6.388, 23.642], [7.719, 1.456, 21.494], [6.341, 4.644, 25.576], [3.542, 1.138, 25.639], [7.866, 1.918, 15.402], [8.782, 8.14, 25.642], [1.096, 4.639, 25.598], [6.342, 8.149, 25.571], [9.111, 2.885, 23.827], [0.233, 1.079, 21.964], [1.194, 9.695, 21.586], [4.899, 9.936, 17.661], [8.847, 1.185, 18.076], [1.964, 2.071, 19.897], [0.152, 10.034, 19.893], [6.384, 9.899, 23.617], [2.393, 6.389, 25.222], [9.029, 6.239, 16.803], [6.38, 6.104, 21.498], [10.01, 4.399, 16.92], [10.229, 1.137, 24.122], [1.372, 8.961, 18.536], [7.634, 9.89, 25.206], [4.566, 6.34, 20.233], [1.138, 9.89, 23.641], [9.828, 2.846, 20.316], [7.748, 4.632, 22.291], [2.393, 2.888, 25.221], [5.123, 4.62, 22.061], [10.226, 4.637, 24.124], [0.062, 8.044, 21.962], [7.634, 6.39, 25.209], [2.393, 9.889, 25.222], [9.111, 9.888, 23.825], [5.539, 8.168, 21.821], [8.161, 6.592, 20.387], [6.386, 2.888, 23.619], [6.254, 2.909, 21.478], [9.835, 5.335, 18.958], [5.346, 9.702, 19.683], [7.634, 2.886, 25.208], [3.542, 8.139, 25.638], [4.973, 4.642, 24.102], [8.81, 4.576, 20.636], [1.423, 6.535, 21.538], [1.139, 2.884, 23.64], [3.857, 2.891, 23.823], [3.901, 8.312, 20.312], [9.111, 0.79, 20.088], [1.566, 7.009, 14.066], [4.972, 8.143, 24.1], [4.974, 1.142, 24.102], [3.501, 8.62, 18.215], [1.098, 8.141, 25.599], [8.78, 4.636, 25.64], [4.911, 5.284, 18.028], [10.227, 8.14, 24.124], [0.054, 4.785, 21.914], [5.181, 1.168, 21.972], [2.586, 9.862, 20.198], [1.098, 1.141, 25.599], [8.784, 1.136, 25.64], [4.508, 2.422, 14.049], [9.112, 6.389, 23.83], [3.54, 4.641, 25.637], [4.575, 3.118, 20.074], [5.677, 2.628, 16.631], [2.615, 2.542, 16.171], [2.427, 4.713, 20.911], [2.744, 4.045, 18.35], [7.686, 9.378, 14.307], [8.015, 9.691, 20.396], [6.93, 7.085, 18.138], [3.845, 1.212, 18.002], [4.327, 0.152, 15.689], [8.356, 10.413, 15.617], [2.706, 8.038, 22.0], [7.452, 7.623, 12.422], [9.896, 3.525, 15.174], [9.866, 8.14, 18.584], [2.023, 6.801, 15.691], [1.41, 8.208, 16.609], [6.878, 4.364, 20.077], [1.799, 7.316, 19.717], [7.297, 2.119, 17.585], [8.106, 3.709, 17.538], [5.531, 8.357, 16.496], [6.5, 5.778, 15.665], [8.733, 6.83, 18.488], [3.863, 4.616, 19.581], [1.192, 5.374, 16.367], [6.579, 1.926, 19.158], [5.535, 6.558, 16.819], [6.875, 0.183, 16.853], [2.085, 1.96, 18.056], [1.386, 0.369, 17.696], [0.529, 2.882, 17.734], [4.262, 1.938, 15.663]]}, "structure_after_r2SCAN": {"cell_angstrom": [10.5, 10.5, 31.0], "elements": "Si Si Si O O Si O Si O O O O O Si O Si O Si O O O Si O O Si O O O O O Si Si Si O Si Si O Si O O O O Si O Si O O O O O Si Si O O O Si Si O O O Si O O Si O O O O O O O O Hf O O O Hf O O O O O O O O O O O Hf Hf O O O O Hf O Hf Hf Hf Hf Hf O O O O Hf O Hf O Hf Hf O O O O Hf O O Hf O Hf Hf Hf O O Hf Hf O Hf Hf O O O O Hf O O O O O O O O O O O O O O O O O O W O O O O W O O O W O O O W W O O W O W O O W", "tags": "10000010011110101010001000001111110011000001101000111111111011110110100012221221221222211111122111212121121212221121112221122111221221211122122111111111111111111111111111111111", "positions_angstrom": [[4.317, 6.076, 11.96], [4.351, 6.326, 8.941], [2.448, 8.462, 8.093], [2.838, 4.144, 6.253], [7.627, 9.33, 5.395], [5.653, 1.527, 7.842], [5.166, 0.781, 9.169], [7.677, 0.293, 6.089], [6.146, 0.677, 6.523], [0.696, 4.47, 12.636], [4.146, 6.775, 15.836], [3.827, 6.308, 10.447], [4.162, 7.551, 12.682], [7.079, 5.138, 6.195], [8.345, 10.113, 11.853], [1.261, 4.443, 6.502], [2.017, 4.04, 10.448], [0.442, 7.311, 6.443], [4.42, 9.25, 10.69], [1.574, 8.473, 6.709], [0.241, 3.421, 5.701], [9.214, 2.897, 6.018], [8.568, 5.256, 12.278], [8.537, 1.519, 5.358], [8.112, 7.9, 6.025], [5.745, 7.101, 8.783], [7.882, 7.853, 7.646], [10.353, 6.924, 7.894], [9.924, 3.826, 10.446], [0.511, 0.191, 11.532], [0.115, 7.565, 9.413], [9.592, 10.253, 10.782], [7.442, 6.255, 11.694], [0.375, 6.162, 10.183], [7.291, 6.694, 8.635], [4.309, 4.074, 6.931], [5.749, 9.662, 12.797], [7.315, 9.24, 12.747], [3.362, 9.729, 8.441], [4.557, 2.524, 7.243], [8.149, 4.062, 5.633], [8.451, 0.153, 7.507], [8.473, 1.536, 8.375], [9.669, 8.736, 10.09], [3.937, 10.437, 9.721], [7.405, 5.312, 7.787], [1.494, 8.393, 9.38], [3.285, 7.091, 8.007], [7.002, 2.208, 8.445], [9.685, 7.836, 5.591], [4.274, 9.138, 12.295], [9.703, 4.117, 12.054], [7.863, 6.492, 10.122], [3.376, 4.853, 12.551], [9.947, 0.845, 14.546], [9.453, 2.433, 14.459], [2.054, 0.729, 11.822], [9.145, 0.96, 9.768], [9.181, 2.816, 12.908], [4.376, 4.826, 8.366], [2.122, 3.883, 12.069], [5.918, 5.696, 11.897], [2.125, 2.261, 12.443], [0.686, 4.612, 9.708], [0.984, 4.418, 8.122], [2.814, 0.863, 10.396], [2.995, 10.129, 12.671], [9.368, 2.627, 7.615], [9.557, 9.488, 16.441], [7.318, 6.586, 5.46], [1.026, 5.926, 5.865], [5.529, 4.662, 6.005], [6.843, 10.432, 21.448], [4.319, 6.711, 23.862], [6.806, 1.465, 25.621], [4.319, 10.211, 23.864], [1.42, 3.262, 21.448], [6.848, 6.712, 23.664], [1.601, 6.707, 23.685], [8.13, 1.754, 21.511], [6.805, 4.963, 25.618], [4.006, 1.458, 25.682], [8.168, 2.06, 15.447], [9.246, 8.459, 25.684], [1.56, 4.958, 25.641], [6.806, 8.468, 25.614], [9.575, 3.204, 23.87], [0.681, 1.385, 22.012], [1.63, 10.003, 21.628], [5.254, 10.229, 17.7], [9.21, 1.431, 18.108], [2.352, 2.357, 19.918], [0.554, 10.304, 19.947], [6.848, 10.218, 23.66], [2.857, 6.709, 25.265], [9.422, 6.489, 16.756], [6.825, 6.413, 21.54], [10.355, 4.625, 16.864], [10.693, 1.456, 24.164], [1.768, 9.226, 18.589], [8.098, 10.21, 25.249], [5.009, 6.636, 20.247], [1.602, 10.21, 23.684], [10.246, 3.139, 20.37], [8.201, 5.004, 22.318], [2.857, 3.207, 25.264], [5.579, 4.932, 22.102], [10.69, 4.956, 24.167], [0.508, 8.354, 22.009], [8.098, 6.709, 25.251], [2.857, 10.209, 25.265], [9.575, 10.207, 23.868], [5.976, 8.476, 21.865], [8.549, 6.884, 20.34], [6.85, 3.208, 23.662], [6.675, 3.211, 21.509], [10.18, 5.576, 18.899], [5.754, 9.998, 19.713], [8.098, 3.206, 25.251], [4.006, 8.459, 25.681], [5.437, 4.961, 24.145], [9.252, 4.89, 20.655], [1.864, 6.837, 21.592], [1.603, 3.203, 23.682], [4.321, 3.21, 23.866], [4.34, 8.6, 20.35], [9.525, 1.078, 20.108], [1.854, 7.346, 14.085], [5.436, 8.462, 24.143], [5.438, 1.461, 24.144], [3.911, 8.866, 18.257], [1.562, 8.46, 25.642], [9.244, 4.956, 25.682], [5.292, 5.61, 18.016], [10.691, 8.459, 24.167], [0.496, 5.102, 21.942], [5.589, 1.487, 22.001], [2.994, 10.131, 20.206], [1.562, 1.46, 25.642], [9.248, 1.455, 25.683], [4.817, 2.674, 14.064], [9.576, 6.708, 23.872], [4.004, 4.96, 25.68], [4.998, 3.447, 20.079], [6.042, 2.882, 16.638], [2.957, 2.808, 16.196], [2.86, 5.009, 20.934], [3.152, 4.333, 18.356], [7.778, 9.504, 14.312], [8.422, 9.991, 20.422], [7.331, 7.407, 18.06], [4.213, 1.503, 18.011], [4.673, 0.422, 15.708], [8.554, 10.531, 15.576], [3.153, 8.341, 22.032], [7.517, 7.682, 12.441], [10.257, 3.582, 15.2], [10.278, 8.395, 18.577], [2.348, 7.07, 15.69], [1.784, 8.457, 16.664], [7.348, 4.59, 20.099], [2.196, 7.592, 19.764], [7.661, 2.35, 17.6], [8.461, 3.941, 17.494], [5.856, 8.667, 16.468], [6.849, 6.119, 15.614], [9.118, 7.103, 18.436], [4.264, 4.928, 19.578], [1.533, 5.594, 16.283], [6.934, 2.176, 19.17], [5.891, 6.879, 16.787], [7.2, 0.402, 16.917], [2.445, 2.239, 18.075], [1.746, 0.644, 17.724], [0.905, 3.187, 17.784], [4.61, 2.206, 15.689]]}, "run_times": ["melt and quench of 2 cells with the learned potential PET-MAD, 64 runs (176 atoms): 2,266 to 5,828 s each on 4 vCPUs (AMD EPYC, Intel Xeon).", "r²SCAN relaxation, 126 runs (176 atoms): 113 to 816 s each on 16 vCPUs (AMD EPYC, Intel Xeon).", "HSE06 single point, 4 runs (176 atoms): 574 to 992 s each on 16 vCPUs (AMD EPYC, Intel Xeon).", "r²SCAN relaxation (176 atoms): 554 s on 16 vCPUs (AMD EPYC)."]}